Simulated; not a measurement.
{"formula": "Ag5InF8", "space_group": "C2/m", "property": "Seebeck coefficient against doping and temperature", "of": {"carriers": "holes"}, "method": {"name": "Boltzmann equation at a constant relaxation time, on r²SCAN's bands with spin–orbit coupling", "program": "The DFT code and BoltzTraP2 26.3.1", "known_error": "In our tests on 18 doped crystals with gaps under 1 eV in r²SCAN, it missed 76 measured coefficients by 24 μV/K in the median, and nine in ten by under 100."}, "notes": ["BoltzTraP2 interpolated the bands from 139 k-points that symmetry leaves distinct, and misses further points near the edges by about 1 meV.", "Each mass is that of one parabolic band with as many holes and the same conductivity or Seebeck coefficient. Those are of the holes alone, and count the undoped crystal's own among them.", "The values without an axis are for grains of all orientations side by side. In so low a symmetry the axes are the conductivity's principal ones, which are found anew at each doping and temperature.", "While one sign of carrier conducts, the coefficient depends on how the relaxation time changes with energy, and not on its length. The second set of values has scattering in proportion to the density of states, which in doped crystals missed measurements by more, nearly always falling short, and sometimes had the wrong sign.", "Doping only moves the Fermi level in the static crystal's bands, which is crude at 10²¹ per cm³. Phonon drag and polarons are left out, and whether the crystal can be so doped or so heated isn't calculated.", "The remaining notes are on the crystal's structure and ground state.", "r²SCAN puts Cu's and Ag's filled d levels too high, so such a compound's gap is typically 1 to 2 eV too narrow, and can close."], "caution": "Some of these results are doubtful; see the notes after them.", "values": {"net_doping_per_cm3": [1e+18, 1e+19, 1e+20, 1e+21], "seebeck_coefficient_microvolt_per_K": {"300 K": [748, 550, 352, 158], "600 K": [364, 614, 422, 226], "900 K": [-451, -278, 425, 268]}, "seebeck_coefficient_with_scattering_by_density_of_states_microvolt_per_K": {"300 K": [697, 499, 301, 108], "600 K": [-792, 214, 384, 195], "900 K": [-437, -539, -392, 226]}, "seebeck_coefficient_by_axis_microvolt_per_K": {"best conducting": {"300 K": [748, 550, 351, 155], "600 K": [529, 604, 409, 210], "900 K": [-428, -138, 423, 249]}, "second": {"300 K": [744, 545, 348, 160], "600 K": [254, 639, 450, 258], "900 K": [-471, -376, 441, 294]}, "third": {"300 K": [763, 565, 367, 177], "600 K": [-94, 633, 456, 261], "900 K": [-460, -394, 400, 315]}}, "conductivity_over_relaxation_time_1e18_per_ohm_m_s": {"300 K": [0.0028, 0.028, 0.28, 2.4], "600 K": [0.002, 0.015, 0.14, 1.3], "900 K": [0.11, 0.042, 0.1, 0.95]}, "conductivity_over_relaxation_time_by_axis_1e18_per_ohm_m_s": {"best conducting": {"300 K": [0.0062, 0.062, 0.61, 5.2], "600 K": [0.0036, 0.03, 0.3, 2.7], "900 K": [0.13, 0.055, 0.19, 1.8]}, "second": {"300 K": [0.0017, 0.017, 0.16, 1.3], "600 K": [0.0014, 0.0095, 0.093, 0.87], "900 K": [0.11, 0.038, 0.077, 0.72]}, "third": {"300 K": [0.00069, 0.0068, 0.068, 0.59], "600 K": [0.00095, 0.0043, 0.042, 0.4], "900 K": [0.099, 0.034, 0.039, 0.35]}}, "undoped_seebeck_coefficient_microvolt_per_K": {"600 K": -649, "900 K": -445}, "undoped_seebeck_coefficient_with_scattering_by_density_of_states_microvolt_per_K": {"600 K": -645, "900 K": -420}, "undoped_seebeck_coefficient_by_axis_microvolt_per_K": {"best conducting": {"600 K": -613, "900 K": -429}, "second": {"600 K": -676, "900 K": -458}, "third": {"600 K": -665, "900 K": -451}}, "undoped_conductivity_over_relaxation_time_1e18_per_ohm_m_s": {"600 K": 0.0056, "900 K": 0.14}, "undoped_conductivity_over_relaxation_time_by_axis_1e18_per_ohm_m_s": {"best conducting": {"600 K": 0.0063, "900 K": 0.15}, "second": {"600 K": 0.0056, "900 K": 0.14}, "third": {"600 K": 0.0048, "900 K": 0.12}}, "undoped_carriers_of_each_sign_per_cm3": {"600 K": 9.7e+16, "900 K": 2.5e+18}, "fermi_level_below_the_valence_band_top_eV": {"300 K": [-0.18, -0.12, -0.06, 0.01], "600 K": [-0.41, -0.29, -0.17, -0.05], "900 K": [-0.58, -0.48, -0.3, -0.12]}, "conductivity_mass_in_electron_masses": {"300 K": [9.9, 9.9, 10, 12], "600 K": [19, 19, 20, 22], "900 K": [28, 28, 28, 30]}, "seebeck_mass_in_electron_masses": {"300 K": [7.2, 7.2, 7.1, 6.6], "600 K": [6.2, 6.2, 6.2, 6.0], "900 K": [5.8, 5.8, 5.8, 5.7]}, "highest_power_factor_over_relaxation_time_1e10_W_per_m_K2_s": {"300 K": 6.1, "600 K": 6.7, "900 K": 6.8}, "doping_at_that_power_factor_per_cm3": {"300 K": 7e+20, "600 K": 1e+21, "900 K": 1e+21}, "seebeck_coefficient_at_that_power_factor_microvolt_per_K": {"300 K": 189, "600 K": 226, "900 K": 268}, "gap_of_these_bands_eV": 0.82}, "structure": {"cell": {"a": 9.664, "b": 7.501, "c": 7.235, "beta": 123.35}, "sites": [["Ag", "2a", 0, 0, 0], ["Ag", "4e", 0.25, 0.25, 0], ["Ag", "4i", 0.3977, 0, 0.5967], ["In", "2c", 0, 0, 0.5], ["F", "4i", 0.2465, 0, 0.7699], ["F", "4i", 0.2899, 0, 0.2132], ["F", "8j", 0.0499, 0.1884, 0.332]], "relaxed_in": "r²SCAN", "starting_structure": "a calculated one from the Alexandria database"}, "ground_state": {"method": "r²SCAN", "program": "dft", "energy_above_hull_meV_per_atom": 42, "magnetic_order": "none"}, "notes_on_the_results": {"notes": ["The undoped crystal's own electrons and holes change the coefficient by 10 μV/K or more up to 10¹⁸ per cm³ at 600 K and up to 10²⁰ at 900 K, and the second set's often at heavier doping and lower temperature too. Those values, of which some even have their sign reversed, hang on the gap, and on giving electrons and holes the same relaxation time. r²SCAN usually makes a gap too narrow. HSE06 gives these bands a gap of 2.23 eV.", "The holes are so heavy that they may hop rather than move in bands, which the calculation assumes.", "The bands have a gap of 0.82 eV, against a gap of 0.90 eV without spin–orbit coupling.", "Within 0.3 eV of their top, the valence bands have maxima at Γ (one valley), at the zone-boundary point k = (0, 0, 0.5) (one valley, 0.11 eV lower) and at the zone-boundary point k = (0, 0, 0.5) (one valley, 0.20 eV lower). Here k is in the reciprocal axes of the conventional cell. Valleys with a barrier of under 15 meV between them count as one.", "The undoped values hang on the gap, and the coefficient above all on the assumption that electrons and holes have the same relaxation time. At 600 K they hold only for a perfect crystal, since a real one's defects can outnumber so few carriers. At 300 K the gap is too wide for the sums to give them.", "The highest power factor is sought among the dopings of 10¹⁷ to 10²¹ per cm³ that give the coefficient the carriers' own sign, and leave the Fermi level within 0.5 eV of the gap. At 600 and 900 K it is still rising at one of those limits.", "The remaining notes are on the crystal's structure and ground state.", "Another structure of this formula, one built by analogy with a form of ErAg₅F₈, in space group I-4, lies 28 meV per atom below the crystal."]}, "run_times": {"this_property": ["r²SCAN+SOC single point with band energies, 3 runs (14 atoms, 80 k-points): from 11 s (bands at 55 k-points) to 37 s (bands at 42 k-points) on 16 vCPUs, summing to 79 s.", "BoltzTraP2, band interpolation and Boltzmann transport (14 atoms, 14 bands, 139 irreducible k-points): 9 s on 4 vCPUs (AMD EPYC).", "BoltzTraP2, band interpolation and search for valleys (14 atoms, 14 bands, 139 irreducible k-points): 3 s on 4 vCPUs (AMD EPYC).", "Together these used 22 vCPU-minutes."]}}